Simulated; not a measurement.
{"formula": "Dy2NiSn6", "space_group": "Cmmm", "property": "orbital make-up of the electronic states", "method": {"name": "r²SCAN, with Löwdin's projections of the states", "program": "our DFT code", "known_error": "In our tests on 61 crystals, our DFT code and VASP agreed within 0.05 eV on a centre and 1 point on a share nine times in ten, but another choice of orbitals often changes a share by 10 to 60% of itself, and typically moves a centre by 0.1 eV, or by 0.3 for an early metal's d and 0.7 for a metal's p."}, "notes": ["Our DFT code projects the states on free atoms' orbitals, made orthogonal by Löwdin's method, and our own script averages over energy, so counts and shares are approximate.", "A shell's centre is the mean energy of the middle 80% of its filled states, over all its element's atoms, and its marks are the means around their 10% and 90% points. Its count includes its share of the bonds, so a formally empty shell has one too.", "Energies are from the Fermi level, and states are counted down to −12 eV, or −17 for Dy 5d, Sn 5s and Sn 5p. A shell may have gaps between its marks, so its centre is a mean and needn't be a level. Weight in a distant band can pull a mark far out, and the centre too.", "Densities of states are of both spins, and are converged to about 5%, except beside narrow peaks and in dips. Those at the Fermi level are averaged over about 0.1 eV, so beside a steep edge they take in its tail.", "The rest of the states lies in shells that aren't named, such as most elements' outer s, or in no orbital, as between the atoms. Most metals' empty p shells aren't projected on, so their neighbours' counts and shares take in part of that weight.", "The d shell of Dy is wide enough to take in part of the neighbours' states, so its weight in the filled states and at the Fermi level can be too high.", "These states are calculated without spin–orbit coupling, which would split Sn 5p.", "The remaining notes are on the crystal's structure and ground state.", "Dy is calculated as trivalent, with its 4f electrons held in the core, so their moment and levels are left out. Its PAW file is pslibrary's, regenerated with an added f projector that was set by agreement with VASP.", "The ground state's values with spin–orbit coupling are our DFT code's without it, plus the changes that VASP finds in r²SCAN, since our DFT code can't add it with our PAW files that hold 4f electrons in the core."], "structure": {"cell": {"a": 4.325, "b": 22.806, "c": 4.384}, "sites": [["Dy", "4i", 0, 0.1755, 0], ["Ni", "2c", 0.5, 0, 0.5], ["Sn", "4i", 0, 0.4318, 0], ["Sn", "4j", 0, 0.0688, 0.5], ["Sn", "4j", 0, 0.2934, 0.5]], "relaxed_in": "r²SCAN", "starting_structure": "a calculated one from the Materials Project"}, "values": {"filled_shells": {"Dy 5d": {"electrons_per_atom": 2.3, "centre_eV": -2.27, "lower_mark_eV": -7.1, "upper_mark_eV": -0.5}, "Ni 3d": {"electrons_per_atom": 8.9, "centre_eV": -2.1, "lower_mark_eV": -3.4, "upper_mark_eV": -1.2}, "Sn 5s": {"electrons_per_atom": 1.4, "centre_eV": -7.42, "lower_mark_eV": -10.0, "upper_mark_eV": -3.1}, "Sn 5p": {"electrons_per_atom": 2.7, "centre_eV": -3.04, "lower_mark_eV": -7.6, "upper_mark_eV": -0.8}}, "states_at_the_fermi_level_per_eV_per_atom": 0.32, "mean_states_per_eV_per_atom_in_ranges_from_the_fermi_level": {"−1.5 to 0 eV": 0.56, "−0.3 to 0 eV": 0.36, "0 to 0.3 eV": 0.32, "0 to 1.5 eV": 0.37}, "shares_at_the_fermi_level_percent": {"Sn 5p": 49, "Dy 5d": 32, "Ni 3d": 9, "Sn 5s": 6, "the rest": 4}, "states_at_the_fermi_level_per_eV_per_atom_of_its_element": {"Dy 5d": 0.46, "Ni 3d": 0.26, "Sn 5s": 0.029, "Sn 5p": 0.23}}, "ground_state": {"method": "r²SCAN", "program": "our DFT code", "energy_above_hull_meV_per_atom": 0, "magnetic_order_without_4f_moments": "none"}, "notes_on_the_results": {"notes": ["Within 1.5 eV of the Fermi level the density of states, per eV and atom and averaged over about 0.1 eV, is highest (0.97) at the lower end of that range. Within 1.5 eV of the Fermi level it is lowest (0.26) at +0.70 eV."]}, "run_times": {"this_property": ["Our DFT code, r²SCAN single point with density of states (9 atoms, 648 k-points, 3,840-point k-mesh for the density of states): 72 s on 16 vCPUs (AMD EPYC)."]}}